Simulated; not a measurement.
{"formula": "Ga3AlP4", "space_group": "I-42m", "property": "Seebeck coefficient against doping and temperature", "of": {"carriers": "holes"}, "method": {"name": "Boltzmann equation at a constant relaxation time, on HSE06's bands with spin–orbit coupling, as our own script fitted them to its levels and r²SCAN's", "program": "The DFT code and BoltzTraP2 26.3.1"}, "notes": ["BoltzTraP2 interpolated the bands from 344 k-points that symmetry leaves distinct, and misses further points near the edges by about 2 meV.", "Each mass is that of one parabolic band with as many holes and the same conductivity or Seebeck coefficient.", "The values without an axis are for grains of all orientations side by side.", "While one sign of carrier conducts, the coefficient depends on how the relaxation time changes with energy, and not on its length. The second set of values has scattering in proportion to the density of states, which in doped crystals missed measurements by more, nearly always falling short, and sometimes had the wrong sign.", "The highest power factor is sought among the dopings of 10¹⁷ to 10²¹ per cm³ that give the coefficient the carriers' own sign, and leave the Fermi level within 0.5 eV of the gap.", "Doping only moves the Fermi level in the static crystal's bands, which is crude at 10²¹ per cm³. Phonon drag and polarons are left out, and whether the crystal can be so doped or so heated isn't calculated.", "The remaining notes are on the crystal's structure and ground state.", "The gap in r²SCAN is typically 20 to 30% too narrow, by our tests."], "caution": "Some of these results are doubtful; see the notes after them.", "structure": {"cell": {"a": 5.459, "c": 10.918}, "sites": [["Ga", "2a", 0, 0, 0], ["Ga", "4d", 0, 0.5, 0.25], ["Al", "2b", 0, 0, 0.5], ["P", "8i", 0.2503, 0.2503, 0.375]], "relaxed_in": "r²SCAN", "starting_structure": "a calculated one from the Alexandria database"}, "values": {"net_doping_per_cm3": [1e+18, 1e+19, 1e+20, 1e+21], "seebeck_coefficient_microvolt_per_K": {"300 K": [527, 333, 162, 46], "600 K": [635, 438, 247, 88], "900 K": [691, 493, 298, 124]}, "seebeck_coefficient_with_scattering_by_density_of_states_microvolt_per_K": {"300 K": [435, 247, 106, 29], "600 K": [562, 366, 188, 58], "900 K": [628, 431, 241, 85]}, "seebeck_coefficient_by_axis_microvolt_per_K": {"a": {"300 K": [526, 332, 162, 46], "600 K": [635, 438, 247, 88], "900 K": [691, 493, 298, 124]}, "c": {"300 K": [528, 334, 163, 46], "600 K": [636, 439, 248, 88], "900 K": [692, 494, 298, 123]}}, "conductivity_over_relaxation_time_1e18_per_ohm_m_s": {"300 K": [0.053, 0.53, 5.3, 55], "600 K": [0.053, 0.53, 5.4, 54], "900 K": [0.053, 0.53, 5.4, 53]}, "conductivity_over_relaxation_time_by_axis_1e18_per_ohm_m_s": {"a": {"300 K": [0.053, 0.53, 5.3, 55], "600 K": [0.053, 0.53, 5.4, 54], "900 K": [0.053, 0.54, 5.4, 53]}, "c": {"300 K": [0.052, 0.52, 5.2, 55], "600 K": [0.053, 0.53, 5.3, 54], "900 K": [0.053, 0.53, 5.3, 53]}}, "fermi_level_below_the_valence_band_top_eV": {"300 K": [-0.08, -0.02, 0.06, 0.26], "600 K": [-0.23, -0.11, 0.02, 0.25], "900 K": [-0.41, -0.23, -0.04, 0.23]}, "conductivity_mass_in_electron_masses": {"300 K": [0.54, 0.54, 0.54, 0.52], "600 K": [0.53, 0.53, 0.53, 0.52], "900 K": [0.53, 0.53, 0.53, 0.53]}, "seebeck_mass_in_electron_masses": {"300 K": [1.3, 1.3, 1.5, 1.5], "600 K": [1.5, 1.5, 1.5, 1.6], "900 K": [1.5, 1.5, 1.6, 1.6]}, "highest_power_factor_over_relaxation_time_1e10_W_per_m_K2_s": {"300 K": 16, "600 K": 46, "900 K": 81}, "doping_at_that_power_factor_per_cm3": {"300 K": 3e+20, "600 K": 5e+20, "900 K": 8e+20}, "seebeck_coefficient_at_that_power_factor_microvolt_per_K": {"300 K": 100, "600 K": 130, "900 K": 136}, "gap_of_these_bands_eV": 2.26}, "ground_state": {"method": "r²SCAN", "program": "dft", "energy_above_hull_meV_per_atom": 3, "magnetic_order": "none"}, "notes_on_the_results": {"notes": ["The bands are r²SCAN's, corrected by a fit to HSE06's own levels at 56 k-points. Near the edges the fit misses a point that is left out of it by about 4 meV, on average.", "The bands have a gap of 2.26 eV, against a gap of 1.87 eV in r²SCAN with spin–orbit coupling.", "Within 0.3 eV of their top, the valence bands have maxima at Γ (one valley, shared by 2 bands) and at Γ (one valley, 0.09 eV lower)."], "on_the_method": {"known_error": "In our only tests with gaps over 1 eV in r²SCAN, on three oxides and TiCoSb, whose gaps reach 2.2 eV, it fell short of all 14 measured coefficients, typically by a third."}}, "run_times": {"this_property": ["r²SCAN+SOC single point with band energies, 4 runs (8 atoms, 75 k-points): from 10 s (bands at 30 k-points) to 43 s (bands at 200 k-points) on 16 vCPUs (AMD EPYC), summing to 83 s.", "r²SCAN+SOC single point with band energies, 2 runs (8 atoms, 75 k-points, bands at 8 k-points): 12 to 14 s each on 4 vCPUs (AMD EPYC).", "Gaussian-process model of a hybrid's correction to the bands, 3 runs: 3 s each on 4 vCPUs (AMD EPYC), summing to 9 s.", "HSE06+SOC single point with band energies, 2 runs (8 atoms, 32 k-points, light settings): 1.9 min (bands at 20 k-points) and 2.8 min (bands at 28 k-points) on 16 vCPUs (AMD EPYC).", "BoltzTraP2, band interpolation and Boltzmann transport (8 atoms, 20 bands, 344 irreducible k-points): 24 s on 4 vCPUs (AMD EPYC).", "BoltzTraP2, band interpolation and search for valleys (8 atoms, 20 bands, 344 irreducible k-points): 20 s on 4 vCPUs (AMD EPYC).", "Together these used 1.7 vCPU-hours."]}}